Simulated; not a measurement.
{"series": "the reactions of one O vacancy (at O228, a vacancy of O) in a stack of amorphous ZrO₂ on amorphous Al₂O₃, by the reagent", "what_changes": "the reagent", "about": "These values are gathered from the members' own records, and the series may have further members that aren't given here. A pair of members is compared in the methods that have both. The methods disagree on it if two put it in opposite orders, each by more than any stated margin, and it's otherwise too close to tell if one is within that margin. Signs are counted likewise. A percentage is null where the mean size is within the margin. Agreement between methods doesn't show that they're right.", "quantities": [{"quantity": "the barrier from the start, in eV", "methods_and_checks": [{"for": ["H that leaves", "a proton that strips its H"], "about": "Plane-wave PAW DFT, with waves that fade out about a cutoff of 510 eV and end at 561, the one k-point (¼, ¼, ¼) and 0.01 eV of Gaussian smearing. A learned potential proposed each route, and r²SCAN and HSE06 each relaxed its ends and its elastic band, unless a member's note says otherwise. The other hybrids are single points on HSE06's path, and the other functionals on r²SCAN's. Each member has its own lowest route, so the partner atoms can differ, as well as what the series changes. A route has a start and an end. Each is this route's own local minimum, with the reactants or the products side by side, and their lowest form can lie well under it. Against 10 measured activation energies of H₂'s reaction with dangling bonds and of the H's loss, with zero-point terms, HSE06 was 0.35 eV off on average (16% of their size). That missed our marks, but beat predicting no change between like cases. The others' mean misses were: HISS 0.36 eV (17%), r²SCAN 0.39 eV (18%). At the Si and Ge of a channel, its barriers counted from H₂ in the gas were on average 0.33 eV too low (21%), and its energies to free an H atom 0.48 eV too high (18%). Some of the measured barriers count from H₂ dissolved in the oxide, which could move that first error by 0.1 eV (6%) either way. Those are all in Si, SiGe, SiC or SiO₂, and no other material's, passivant's or step's energy was checked."}, {"for": ["H₂"], "about": "Plane-wave PAW DFT, with waves that fade out about a cutoff of 510 eV and end at 561, the one k-point (¼, ¼, ¼) and 0.01 eV of Gaussian smearing. A learned potential proposed each route, and r²SCAN and HSE06 each relaxed its ends and its elastic band, unless a member's note says otherwise. The other hybrids are single points on HSE06's path, and the other functionals on r²SCAN's. Each member has its own lowest route, so the partner atoms can differ, as well as what the series changes. A route has a start and an end. Each is this route's own local minimum, with the reactants or the products side by side, and their lowest form can lie well under it. A site alone was relaxed once from the clean stack's structure, with no search for lower forms. Against 10 measured activation energies of H₂'s reaction with dangling bonds and of the H's loss, with zero-point terms, HSE06 was 0.35 eV off on average (16% of their size). That missed our marks, but beat predicting no change between like cases. The others' mean misses were: HISS 0.36 eV (17%), r²SCAN 0.39 eV (18%). At the Si and Ge of a channel, its barriers counted from H₂ in the gas were on average 0.33 eV too low (21%), and its energies to free an H atom 0.48 eV too high (18%). Some of the measured barriers count from H₂ dissolved in the oxide, which could move that first error by 0.1 eV (6%) either way. Those are all in Si, SiGe, SiC or SiO₂, and no other material's, passivant's or step's energy was checked."}], "members": [{"member": "H that leaves", "note": "The step is H in the O vacancy → the vacancy + H on a nearby anion, in a cell of charge +1. In r²SCAN another route's start, with the reactants placed otherwise, lies 0.16 eV under this one's, so the barrier from there is that much higher. In r²SCAN another route's end, with the products placed otherwise, lies 0.39 eV under this one's, so the barrier from there is that much higher.", "HSE06": 2.13, "HISS": 2.4, "r²SCAN": 2.2}, {"member": "H₂", "note": "The step is the O vacancy + H₂ → 2 H on its cations.", "HSE06": 1.21, "HISS": 1.29, "r²SCAN": 1.11, "r²SCAN+rVV10": 1.11, "RPBE": 1.23}, {"member": "a proton that strips its H", "note": "The step is H in the O vacancy + H on a nearby anion → the vacancy + H₂, in a cell of charge +2. In HSE06 and r²SCAN the program warned that an end may lie above its minimum, which would make the barrier from it too low. In r²SCAN another route's start, with the reactants placed otherwise, lies 0.92 eV under this one's, so the barrier from there is that much higher. In r²SCAN another route's end, with the products placed otherwise, lies 0.72 eV under this one's, so the barrier from there is that much higher.", "HSE06": 0.22, "HISS": 0.3, "r²SCAN": 0.15}], "agreement": {"margin": 0.05, "all methods": {"on_each_member's_sign": {"agree": 3, "disagree": 0}, "on_each_pair's_order": {"agree": 3, "disagree": 0}}, "HISS against HSE06": {"on_each_member's_sign": {"agree": 3, "disagree": 0}, "on_each_pair's_order": {"agree": 3, "disagree": 0}, "mean_difference": 0.143, "mean_absolute_difference_as_percent_of_the_mean_size": 12.1, "mean_absolute_difference_in_changes_between_members_as_percent_of_their_mean_size": 9.9}, "r²SCAN against HSE06": {"on_each_member's_sign": {"agree": 3, "disagree": 0}, "on_each_pair's_order": {"agree": 3, "disagree": 0}, "mean_difference": -0.0333, "mean_absolute_difference_as_percent_of_the_mean_size": 6.7, "mean_absolute_difference_in_changes_between_members_as_percent_of_their_mean_size": 8.9}}}, {"quantity": "the reverse barrier, in eV", "methods_and_checks": [{"for": ["H that leaves", "a proton that strips its H"], "about": "Plane-wave PAW DFT, with waves that fade out about a cutoff of 510 eV and end at 561, the one k-point (¼, ¼, ¼) and 0.01 eV of Gaussian smearing. A learned potential proposed each route, and r²SCAN and HSE06 each relaxed its ends and its elastic band, unless a member's note says otherwise. The other hybrids are single points on HSE06's path, and the other functionals on r²SCAN's. Each member has its own lowest route, so the partner atoms can differ, as well as what the series changes. A route has a start and an end. Each is this route's own local minimum, with the reactants or the products side by side, and their lowest form can lie well under it. Against 10 measured activation energies of H₂'s reaction with dangling bonds and of the H's loss, with zero-point terms, HSE06 was 0.35 eV off on average (16% of their size). That missed our marks, but beat predicting no change between like cases. The others' mean misses were: HISS 0.36 eV (17%), r²SCAN 0.39 eV (18%). At the Si and Ge of a channel, its barriers counted from H₂ in the gas were on average 0.33 eV too low (21%), and its energies to free an H atom 0.48 eV too high (18%). Some of the measured barriers count from H₂ dissolved in the oxide, which could move that first error by 0.1 eV (6%) either way. Those are all in Si, SiGe, SiC or SiO₂, and no other material's, passivant's or step's energy was checked."}, {"for": ["H₂"], "about": "Plane-wave PAW DFT, with waves that fade out about a cutoff of 510 eV and end at 561, the one k-point (¼, ¼, ¼) and 0.01 eV of Gaussian smearing. A learned potential proposed each route, and r²SCAN and HSE06 each relaxed its ends and its elastic band, unless a member's note says otherwise. The other hybrids are single points on HSE06's path, and the other functionals on r²SCAN's. Each member has its own lowest route, so the partner atoms can differ, as well as what the series changes. A route has a start and an end. Each is this route's own local minimum, with the reactants or the products side by side, and their lowest form can lie well under it. A site alone was relaxed once from the clean stack's structure, with no search for lower forms. Against 10 measured activation energies of H₂'s reaction with dangling bonds and of the H's loss, with zero-point terms, HSE06 was 0.35 eV off on average (16% of their size). That missed our marks, but beat predicting no change between like cases. The others' mean misses were: HISS 0.36 eV (17%), r²SCAN 0.39 eV (18%). At the Si and Ge of a channel, its barriers counted from H₂ in the gas were on average 0.33 eV too low (21%), and its energies to free an H atom 0.48 eV too high (18%). Some of the measured barriers count from H₂ dissolved in the oxide, which could move that first error by 0.1 eV (6%) either way. Those are all in Si, SiGe, SiC or SiO₂, and no other material's, passivant's or step's energy was checked."}], "members": [{"member": "H that leaves", "note": "The step is H in the O vacancy → the vacancy + H on a nearby anion, in a cell of charge +1. In r²SCAN another route's start, with the reactants placed otherwise, lies 0.16 eV under this one's, so the barrier from there is that much higher. In r²SCAN another route's end, with the products placed otherwise, lies 0.39 eV under this one's, so the barrier from there is that much higher.", "HSE06": 1.23, "HISS": 1.32, "r²SCAN": 1.07}, {"member": "H₂", "note": "The step is the O vacancy + H₂ → 2 H on its cations.", "HSE06": 2.4, "HISS": 2.63, "r²SCAN": 2.4, "r²SCAN+rVV10": 2.37, "RPBE": 2.25}, {"member": "a proton that strips its H", "note": "The step is H in the O vacancy + H on a nearby anion → the vacancy + H₂, in a cell of charge +2. In HSE06 and r²SCAN the program warned that an end may lie above its minimum, which would make the barrier from it too low. In r²SCAN another route's start, with the reactants placed otherwise, lies 0.92 eV under this one's, so the barrier from there is that much higher. In r²SCAN another route's end, with the products placed otherwise, lies 0.72 eV under this one's, so the barrier from there is that much higher.", "HSE06": 0.09, "HISS": 0.13, "r²SCAN": 0.08}], "agreement": {"margin": 0.05, "all methods": {"on_each_member's_sign": {"agree": 3, "disagree": 0}, "on_each_pair's_order": {"agree": 3, "disagree": 0}}, "HISS against HSE06": {"on_each_member's_sign": {"agree": 3, "disagree": 0}, "on_each_pair's_order": {"agree": 3, "disagree": 0}, "mean_difference": 0.12, "mean_absolute_difference_as_percent_of_the_mean_size": 9.7, "mean_absolute_difference_in_changes_between_members_as_percent_of_their_mean_size": 8.2}, "r²SCAN against HSE06": {"on_each_member's_sign": {"agree": 3, "disagree": 0}, "on_each_pair's_order": {"agree": 3, "disagree": 0}, "mean_difference": -0.0567, "mean_absolute_difference_as_percent_of_the_mean_size": 4.6, "mean_absolute_difference_in_changes_between_members_as_percent_of_their_mean_size": 6.9}}}, {"quantity": "the reaction energy, in eV", "methods_and_checks": [{"for": ["H that leaves", "a proton that strips its H"], "about": "Plane-wave PAW DFT, with waves that fade out about a cutoff of 510 eV and end at 561, the one k-point (¼, ¼, ¼) and 0.01 eV of Gaussian smearing. A learned potential proposed each route, and r²SCAN and HSE06 each relaxed its ends and its elastic band, unless a member's note says otherwise. The other hybrids are single points on HSE06's path, and the other functionals on r²SCAN's. Each member has its own lowest route, so the partner atoms can differ, as well as what the series changes. A route has a start and an end. Each is this route's own local minimum, with the reactants or the products side by side, and their lowest form can lie well under it. Against 10 measured activation energies of H₂'s reaction with dangling bonds and of the H's loss, with zero-point terms, HSE06 was 0.35 eV off on average (16% of their size). That missed our marks, but beat predicting no change between like cases. The others' mean misses were: HISS 0.36 eV (17%), r²SCAN 0.39 eV (18%). At the Si and Ge of a channel, its barriers counted from H₂ in the gas were on average 0.33 eV too low (21%), and its energies to free an H atom 0.48 eV too high (18%). Some of the measured barriers count from H₂ dissolved in the oxide, which could move that first error by 0.1 eV (6%) either way. Those are all in Si, SiGe, SiC or SiO₂, and no other material's, passivant's or step's energy was checked."}, {"for": ["H₂"], "about": "Plane-wave PAW DFT, with waves that fade out about a cutoff of 510 eV and end at 561, the one k-point (¼, ¼, ¼) and 0.01 eV of Gaussian smearing. A learned potential proposed each route, and r²SCAN and HSE06 each relaxed its ends and its elastic band, unless a member's note says otherwise. The other hybrids are single points on HSE06's path, and the other functionals on r²SCAN's. Each member has its own lowest route, so the partner atoms can differ, as well as what the series changes. A route has a start and an end. Each is this route's own local minimum, with the reactants or the products side by side, and their lowest form can lie well under it. A site alone was relaxed once from the clean stack's structure, with no search for lower forms. Against 10 measured activation energies of H₂'s reaction with dangling bonds and of the H's loss, with zero-point terms, HSE06 was 0.35 eV off on average (16% of their size). That missed our marks, but beat predicting no change between like cases. The others' mean misses were: HISS 0.36 eV (17%), r²SCAN 0.39 eV (18%). At the Si and Ge of a channel, its barriers counted from H₂ in the gas were on average 0.33 eV too low (21%), and its energies to free an H atom 0.48 eV too high (18%). Some of the measured barriers count from H₂ dissolved in the oxide, which could move that first error by 0.1 eV (6%) either way. Those are all in Si, SiGe, SiC or SiO₂, and no other material's, passivant's or step's energy was checked."}], "members": [{"member": "H that leaves", "note": "The step is H in the O vacancy → the vacancy + H on a nearby anion, in a cell of charge +1. In r²SCAN another route's start, with the reactants placed otherwise, lies 0.16 eV under this one's, so the barrier from there is that much higher. In r²SCAN another route's end, with the products placed otherwise, lies 0.39 eV under this one's, so the barrier from there is that much higher.", "HSE06": 0.9, "HISS": 1.08, "r²SCAN": 1.12}, {"member": "H₂", "note": "The step is the O vacancy + H₂ → 2 H on its cations.", "HSE06": -1.19, "HISS": -1.34, "r²SCAN": -1.29, "r²SCAN+rVV10": -1.26, "RPBE": -1.02}, {"member": "a proton that strips its H", "note": "The step is H in the O vacancy + H on a nearby anion → the vacancy + H₂, in a cell of charge +2. In HSE06 and r²SCAN the program warned that an end may lie above its minimum, which would make the barrier from it too low. In r²SCAN another route's start, with the reactants placed otherwise, lies 0.92 eV under this one's, so the barrier from there is that much higher. In r²SCAN another route's end, with the products placed otherwise, lies 0.72 eV under this one's, so the barrier from there is that much higher.", "HSE06": 0.13, "HISS": 0.17, "r²SCAN": 0.07}], "agreement": {"margin": 0.05, "all methods": {"on_each_member's_sign": {"agree": 3, "disagree": 0}, "on_each_pair's_order": {"agree": 3, "disagree": 0}}, "HISS against HSE06": {"on_each_member's_sign": {"agree": 3, "disagree": 0}, "on_each_pair's_order": {"agree": 3, "disagree": 0}, "mean_difference": 0.0233, "mean_absolute_difference_as_percent_of_the_mean_size": 16.7, "mean_absolute_difference_in_changes_between_members_as_percent_of_their_mean_size": 15.8}, "r²SCAN against HSE06": {"on_each_member's_sign": {"agree": 3, "disagree": 0}, "on_each_pair's_order": {"agree": 3, "disagree": 0}, "mean_difference": 0.02, "mean_absolute_difference_as_percent_of_the_mean_size": 17.1, "mean_absolute_difference_in_changes_between_members_as_percent_of_their_mean_size": 15.3}}}]}